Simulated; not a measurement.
{"layers_of": "O", "formula": "O", "series": "Only the coverage changes.", "face": "ScSi(010)", "about": "Part of a network of reactions for the thermal atomic layer deposition of ScSi on itself. The slab was cut from the crystal at rev-vdW-DF2's lattice (a = 3.975, b = 9.870, c = 3.658 Å), and is 7.6 Å thick, with its lowest 50% of atoms held and Sc and Si outermost. In rev-vdW-DF2 it had the lowest surface energy of 26 endings of 9 low-index faces that aren't polar, each in its smallest cell, at chemical potentials midway between those of the film's equilibria with its two neighbouring solids. In rev-vdW-DF2's tests of this slab with Cl, CO and an adatom, a finer k-mesh than the energies' moved an energy of adsorption by up to 0.01 eV (0.6%), a wider cell (where the site was the same) by 0.007 eV (0.3%), and more held layers by 0.02 eV (1.1%), where the percentages are of those energies' mean size. Its low work function can bring the program's warning of density in the vacuum, but 7.5 Å more vacuum moved the energies of HN(CH₃)₂, CH₃ and Br by at most 0.001 eV (0.1% of their binding).", "method": "Plane-wave PAW DFT in our DFT code. rev-vdW-DF2 made the structures and vibrations, from starts that learned potentials proposed, and r²SCAN+rVV10, optB88-vdW and RPBE are single points on those structures. optB88-vdW is close kin to rev-vdW-DF2, so their agreement shows little. RPBE has no dispersion, so it binds large fragments too weakly, to the slab and to each other. A star marks what is adsorbed. Energies are electronic, with no zero-point energy unless they say so. PET-MAD ran with D3 dispersion. The slab is Sc32Si32, with its lowest 32 atoms held, in a cell of 1.16 nm² by 22.5 Å, with a dipole correction. Its k-mesh is 2×2 shifted for structures and 3×3 for energies, which are extrapolated from a Gaussian smearing of 0.2 eV. Each energy had a search for lower electronic states. rev-vdW-DF2's also tested for a magnet, and the other methods have spin only where it found one. Each layer is the lowest that was found with every copy whole and touching the slab, and with no atom of the slab over about 1.8 Å from its site. It has to repeat with the cell, so an order that doesn't fit is missed. Copies may not come within bonding distance, of about 1.25 single bonds, except by metal, Si or B atoms, or as bare P. Nothing here tests a layer against breaking up, or against a compound of the film.", "known_errors": ["Against 9 binding energies of H, O and small molecules on Ru, Rh and Ir, derived from measurements, the mean absolute error was 0.33 eV (29% of the mean size) in rev-vdW-DF2, 0.49 (43%) in r²SCAN+rVV10, 0.33 (29%) in optB88-vdW and 0.29 (25%) in RPBE. In rev-vdW-DF2, all of them were too strong. RPBE's error is mostly that of NH₃ and two alkanes, which it binds too weakly or not at all. In rev-vdW-DF2, 7 differences between them of over 0.2 eV (0.61 on average) were 25% off, and 100% had the right sign. So rev-vdW-DF2 missed our pass mark (0.2 eV and 25%, with differences under 50% off and 85% right in sign). Trends between faces are barely tested. No measured case had a halogen, a precursor or a large ligand, or was on Mo or a compound.", "Against the 7 densest layers seen in vacuum on Ru and Rh, the mean absolute error was 0.10 of a layer (17% of the mean size) in rev-vdW-DF2, 0.14 (23%) in r²SCAN+rVV10, 0.10 (17%) in optB88-vdW and 0.08 (14%) in RPBE. Ours end where one more molecule binds by under 30 kT, partly at assumed temperatures, and Cl's and Br's were 56% and 31% too dense in rev-vdW-DF2, though slow sticking may limit the measured ones. Against 2 measured falls of binding with coverage on Ru, the mean absolute error was 0.18 eV (41% of the mean size) in rev-vdW-DF2, 0.15 (34%) in r²SCAN+rVV10, 0.18 (40%) in optB88-vdW and 0.07 (16%) in RPBE. So rev-vdW-DF2 met our pass mark (20% in the layers, and 0.2 eV and 50% in the falls). No measured case was of a large ligand, or on Mo or a compound.", "For 42 random fragments and faces, a search twice as long from another seed differed by 0.010 eV a copy on average over 216 counts (4% of their mean change with coverage), and 0.24 at worst, where no atom of the slab had moved by over 0.8 Å. Where one had, it was 0.037 eV a copy on average over 69 counts (11% of their mean change with coverage), and 0.23 at worst.", "In 54 random cases with no spin in the narrower cells, VASP's r²SCAN+rVV10 gave the changes in a copy's mean energy with coverage within 0.011 eV of this program's on average (2.4% of their mean size), and 0.05 eV at worst."], "search": "At each count the learned potential PET-MAD began 64 to 112 relaxations, of ordered and random arrangements and of changes to the lowest. Another learned potential also ranked the lowest, with short anneals. DFT relaxed up to 4 of each count, and a lower one may exist.", "reaction": "½ O2(g) → O*", "how_to_read": "A further copy's energy is the mean for those added since the row before. Structures have z from the clean slab's highest atom. Only the last listed copy vibrates, with everything else still, and it needn't be a typical one.", "clean_face_in_rev-vdW-DF2": {"sides_Å": [[10.8, 0.0], [-0.9, 10.77]], "repeats_of_its_smallest_cell": 8, "work_function_eV": 2.93, "highest_atoms_Å": "Si 6.81 7.40 -2.08; Si 1.41 7.40 -2.08; Si 4.34 4.71 -2.08; Si 7.26 2.02 -2.08; Si 9.74 4.71 -2.08; Si 1.86 2.02 -2.08; Si 3.89 10.10 -2.08; Si 9.29 10.10 -2.08; Si 5.58 6.06 -0.42; Si 0.17 6.06 -0.42; Si 3.10 3.37 -0.42; Si 6.02 0.67 -0.42; Si 8.50 3.37 -0.42; Si 0.62 0.67 -0.42; Si 2.65 8.75 -0.42; Si 8.05 8.75 -0.42; Sc 8.28 6.06 0.00; Sc 2.87 6.06 0.00; Sc 5.80 3.37 0.00; Sc 8.72 0.67 0.00; Sc 0.40 3.37 0.00; Sc 3.32 0.67 0.00; Sc 5.35 8.75 0.00; Sc -0.05 8.75 0.00"}, "layers": [{"copies": 1, "per_nm²": 0.9, "each_further_copy_eV": {"rev-vdW-DF2": -4.0, "r²SCAN+rVV10": -4.04, "optB88-vdW": -4.14, "RPBE": -3.67, "range": "0.47 eV, 12% of their mean size (0.14 eV without RPBE)", "signs": "agree"}, "in_rev-vdW-DF2": {"copies_by_their_bonds": {"O to 2 Sc": 1}, "bonds_to_the_slab_Å": {"O–Sc": "1.94"}, "mean_bader_charge_e": -1.22, "work_function_eV": 3.34, "largest_move_of_a_slab_atom_Å": 0.47, "the_last_copy's_wavenumbers_cm-1": "184 420 492", "structure_Å": "O -1.29 7.40 1.55"}}, {"copies": 3, "per_nm²": 2.6, "mean_of_all_copies_eV": {"rev-vdW-DF2": -4.14, "r²SCAN+rVV10": -4.22, "optB88-vdW": -4.26, "RPBE": -3.69}, "in_rev-vdW-DF2": {"copies_by_their_bonds": {"O to 2 Sc and 1 Si": 2, "O to 2 Sc": 1}, "bonds_to_the_slab_Å": {"O–Sc": "1.90 to 2.10", "O–Si": "1.77 to 1.78"}, "to_the_nearest_other_copy_Å": "2.54 to 3.35", "mean_bader_charge_e": -1.37, "work_function_eV": 3.56, "largest_move_of_a_slab_atom_Å": 0.82, "the_last_copy_is_bonded": "O to 2 Sc", "the_last_copy's_wavenumbers_cm-1": "191 453 508", "structure_Å": "O 2.17 2.42 0.88; O 3.94 4.25 0.85; O 0.97 9.95 1.65"}}, {"copies": 6, "per_nm²": 5.2, "mean_of_all_copies_eV": {"rev-vdW-DF2": -4.14, "r²SCAN+rVV10": -4.24, "optB88-vdW": -4.25, "RPBE": -3.67}, "in_rev-vdW-DF2": {"copies_by_their_bonds": {"O to 2 Sc and 1 Si": 5, "O to 2 Sc": 1}, "bonds_to_the_slab_Å": {"O–Sc": "1.90 to 2.09", "O–Si": "1.71 to 1.87"}, "to_the_nearest_other_copy_Å": "2.51 to 3.66", "mean_bader_charge_e": -1.41, "work_function_eV": 3.89, "largest_move_of_a_slab_atom_Å": 0.78, "the_last_copy_is_bonded": "O to 2 Sc", "the_last_copy's_wavenumbers_cm-1": "190 464 511", "structure_Å": "O 2.22 2.37 0.86; O 7.22 7.91 0.97; O 3.88 4.25 0.85; O 9.39 2.52 0.92; O 7.55 4.27 0.88; O 1.02 9.97 1.67"}}, {"copies": 8, "per_nm²": 6.9, "each_further_copy_eV": {"rev-vdW-DF2": -4.33, "r²SCAN+rVV10": -4.51, "optB88-vdW": -4.45, "RPBE": -3.83, "range": "0.68 eV, 16% of their mean size (0.18 eV without RPBE)", "signs": "agree"}, "mean_of_all_copies_eV": {"rev-vdW-DF2": -4.19, "r²SCAN+rVV10": -4.31, "optB88-vdW": -4.3, "RPBE": -3.71}, "in_rev-vdW-DF2": {"copies_by_their_bonds": {"O to 2 Sc and 1 Si": 7, "O to 2 Sc": 1}, "bonds_to_the_slab_Å": {"O–Sc": "1.91 to 2.12", "O–Si": "1.70 to 1.81"}, "to_the_nearest_other_copy_Å": "2.48 to 3.39", "mean_bader_charge_e": -1.44, "work_function_eV": 3.89, "largest_move_of_a_slab_atom_Å": 0.77, "the_last_copy_is_bonded": "O to 2 Sc and 1 Si", "the_last_copy's_wavenumbers_cm-1": "375 402 562", "structure_Å": "O 1.71 9.64 0.94; O 1.94 2.03 1.65; O 9.53 2.55 0.88; O 7.57 4.19 0.95; O 7.16 7.86 0.87; O 8.84 9.69 0.87; O 1.06 5.23 0.94; O 3.51 7.84 0.85"}}, {"copies": 11, "per_nm²": 9.5, "mean_of_all_copies_eV": {"rev-vdW-DF2": -4.23, "r²SCAN+rVV10": -4.35, "optB88-vdW": -4.34, "RPBE": -3.72}, "in_rev-vdW-DF2": {"copies_by_their_bonds": {"O to 2 Sc and 1 Si": 10, "O to 2 Sc": 1}, "bonds_to_the_slab_Å": {"O–Sc": "1.90 to 2.17", "O–Si": "1.68 to 1.81"}, "to_the_nearest_other_copy_Å": "2.48 to 3.23", "mean_bader_charge_e": -1.45, "work_function_eV": 4.09, "largest_move_of_a_slab_atom_Å": 0.93, "the_last_copy_is_bonded": "O to 2 Sc and 1 Si", "the_last_copy's_wavenumbers_cm-1": "312 365 608", "structure_Å": "O 4.27 10.52 0.92; O 1.01 9.98 1.88; O 1.07 5.21 0.81; O 7.00 8.05 0.85; O 4.04 4.12 0.83; O 6.87 1.69 0.84; O 2.43 2.22 0.82; O 7.72 4.44 0.82; O 8.68 9.88 0.87; O 9.57 2.73 0.78; O 10.00 7.01 0.78"}}, {"copies": 14, "per_nm²": 12.0, "mean_of_all_copies_eV": {"rev-vdW-DF2": -4.29, "r²SCAN+rVV10": -4.42, "optB88-vdW": -4.42, "RPBE": -3.77}, "in_rev-vdW-DF2": {"copies_by_their_bonds": {"O to 2 Sc and 1 Si": 8, "O to 2 Sc": 3, "O to 3 Sc and 1 Si": 2, "O to 3 Sc and 2 Si": 1}, "bonds_to_the_slab_Å": {"O–Sc": "1.87 to 2.45", "O–Si": "1.67 to 1.84"}, "to_the_nearest_other_copy_Å": "2.53 to 3.20", "mean_bader_charge_e": -1.44, "work_function_eV": 4.66, "largest_move_of_a_slab_atom_Å": 0.99, "the_last_copy_is_bonded": "O to 2 Sc and 1 Si", "the_last_copy's_wavenumbers_cm-1": "330 384 630", "structure_Å": "O 6.97 1.54 0.99; O 7.06 7.83 1.04; O 4.12 4.26 0.93; O 1.03 7.11 0.92; O 9.31 7.63 -0.16; O 4.68 1.93 -0.14; O 1.60 4.88 -0.24; O 4.04 7.33 1.97; O 4.24 10.44 1.03; O 8.78 9.84 1.01; O 2.29 2.42 0.83; O 1.09 10.12 1.95; O 7.19 4.73 1.95; O 10.12 5.12 0.82"}}, {"copies": 16, "per_nm²": 13.8, "mean_of_all_copies_eV": {"rev-vdW-DF2": -4.31, "r²SCAN+rVV10": -4.45, "optB88-vdW": -4.45, "RPBE": -3.79}, "in_rev-vdW-DF2": {"copies_by_their_bonds": {"O to 2 Sc and 1 Si": 8, "O to 3 Sc and 2 Si": 4, "O to 2 Sc": 4}, "bonds_to_the_slab_Å": {"O–Sc": "1.88 to 2.35", "O–Si": "1.68 to 2.23"}, "to_the_nearest_other_copy_Å": "2.56 to 3.21", "mean_bader_charge_e": -1.42, "work_function_eV": 5.06, "largest_move_of_a_slab_atom_Å": 0.9, "the_last_copy_is_bonded": "O to 3 Sc and 2 Si", "the_last_copy's_wavenumbers_cm-1": "354 376 509", "structure_Å": "O 7.13 7.79 0.96; O 4.47 2.09 -0.13; O 9.42 7.47 -0.13; O 9.94 2.02 1.95; O 4.09 7.40 1.95; O 7.02 4.71 1.95; O 1.17 10.09 1.95; O 2.17 2.40 0.96; O 3.96 4.35 0.95; O 1.04 7.04 0.95; O 10.05 5.10 0.96; O 1.54 4.78 -0.13; O 8.92 9.73 0.96; O 4.20 10.48 0.96; O 6.89 1.66 0.95; O 6.50 10.16 -0.13"}}, {"copies": 17, "per_nm²": 14.6, "mean_of_all_copies_eV": {"rev-vdW-DF2": -4.27, "r²SCAN+rVV10": -4.42, "optB88-vdW": -4.41, "RPBE": -3.73}, "in_rev-vdW-DF2": {"copies_by_their_bonds": {"O to 2 Sc and 1 Si": 9, "O to 3 Sc and 1 Si": 3, "O to 2 Sc": 3, "O to 3 Sc and 2 Si": 2}, "bonds_to_the_slab_Å": {"O–Sc": "1.89 to 2.43", "O–Si": "1.65 to 1.98"}, "to_the_nearest_other_copy_Å": "2.53 to 3.22", "copies_under_a_slab_atom": 1, "mean_bader_charge_e": -1.45, "work_function_eV": 4.59, "largest_move_of_a_slab_atom_Å": 1.18, "the_last_copy_is_bonded": "O to 3 Sc and 2 Si", "the_last_copy's_wavenumbers_cm-1": "323 337 574", "structure_Å": "O 4.39 2.26 -0.19; O 6.90 4.82 1.97; O 9.83 2.12 2.28; O 10.37 1.65 -0.22; O 3.87 4.44 0.98; O 8.88 9.80 0.90; O 9.99 5.11 1.03; O 7.03 7.88 0.99; O 2.11 2.43 0.90; O 0.51 10.70 0.73; O 3.97 7.51 1.94; O 9.24 7.54 -0.19; O 1.51 4.71 -0.10; O 0.93 6.99 0.91; O 6.87 1.71 1.02; O 4.24 10.58 0.92; O 6.57 10.20 -0.10"}}, {"copies": 18, "per_nm²": 15.5, "mean_of_all_copies_eV": {"rev-vdW-DF2": -4.24, "r²SCAN+rVV10": -4.39, "optB88-vdW": -4.37, "RPBE": -3.67}, "in_rev-vdW-DF2": {"copies_by_their_bonds": {"O to 2 Sc and 1 Si": 10, "O to 3 Sc and 1 Si": 4, "O to 2 Sc": 2, "O to 3 Sc and 2 Si": 2}, "bonds_to_the_slab_Å": {"O–Sc": "1.90 to 2.46", "O–Si": "1.66 to 1.88"}, "to_the_nearest_other_copy_Å": "2.52 to 2.62", "copies_under_a_slab_atom": 2, "mean_bader_charge_e": -1.47, "work_function_eV": 4.18, "largest_move_of_a_slab_atom_Å": 1.13, "the_last_copy_is_bonded": "O to 3 Sc and 1 Si", "the_last_copy's_wavenumbers_cm-1": "381 416 700", "structure_Å": "O 3.85 7.63 2.22; O 0.39 10.81 0.83; O 3.82 4.51 0.90; O 8.78 9.89 0.90; O 4.14 10.63 0.98; O 6.96 7.92 0.91; O 2.01 2.53 0.91; O 9.70 2.24 2.22; O 6.25 5.43 0.83; O 10.32 1.69 -0.27; O 4.24 2.29 -0.25; O 6.45 10.20 -0.09; O 6.74 1.71 0.98; O 0.89 7.09 0.98; O 9.99 5.24 0.98; O 9.20 7.68 -0.25; O 1.50 4.82 -0.09; O 4.47 7.07 -0.27"}}, {"copies": 19, "per_nm²": 16.3, "mean_of_all_copies_eV": {"rev-vdW-DF2": -4.13, "r²SCAN+rVV10": -4.29, "optB88-vdW": -4.24, "RPBE": -3.56}, "in_rev-vdW-DF2": {"copies_by_their_bonds": {"O to 2 Sc and 1 Si": 11, "O to 3 Sc and 1 Si": 4, "O to 2 Sc and 2 Si": 2, "O to 2 Sc": 1, "O to 1 Sc and 2 Si": 1}, "bonds_to_the_slab_Å": {"O–Sc": "1.88 to 2.66", "O–Si": "1.66 to 1.81"}, "to_the_nearest_other_copy_Å": "2.38 to 2.66", "copies_under_a_slab_atom": 2, "mean_bader_charge_e": -1.48, "work_function_eV": 4.0, "largest_move_of_a_slab_atom_Å": 1.63, "the_last_copy_is_bonded": "O to 3 Sc and 1 Si", "the_last_copy's_wavenumbers_cm-1": "449 486 630", "structure_Å": "O 1.54 4.40 -0.47; O 7.95 2.50 0.72; O 9.36 4.55 0.58; O 1.61 8.07 0.80; O 5.67 1.10 0.91; O 0.57 10.84 0.73; O 8.90 9.85 1.07; O 2.27 2.47 0.99; O 3.48 9.61 0.76; O 9.58 7.14 0.03; O 10.27 2.24 2.59; O 10.45 1.91 -0.01; O 0.58 5.62 1.34; O 6.21 5.06 1.05; O 4.30 6.86 0.96; O 7.09 7.97 0.88; O 3.76 4.48 0.72; O 6.57 10.28 0.09; O 4.24 2.36 -0.53"}}], "denser_layers": "With 20 copies PET-MAD's relaxations left no such layer: one of the slab's atoms left its site (28 starts); two copies came within bonding distance (4 starts). DFT didn't try that count. So the last row is where the search ended, and a real layer may saturate before or after it.", "unevenness": "In rev-vdW-DF2 these counts lie above patches of a thinner and a denser layer: 3 (0.51 eV a cell), 6 (1.01 eV a cell), 8 (0.97 eV a cell), 11 (0.91 eV a cell), 14 (0.33 eV a cell). Either the copies gather into islands, or the denser layer rebuilds the face, or the cell or the search missed a lower arrangement.", "lower_structures": ["In rev-vdW-DF2, with 19 in the cell, a start in which one of the slab's atoms left its site ended 0.13 eV a cell lower, so that layer is at best metastable."], "whether_the_methods_agree_on_further_copies": {"margin_eV": 0.05, "on_each_member's_sign": {"agree": 2, "disagree": 0}, "on_each_pair's_order": {"agree": 1, "disagree": 0}}, "doubts": ["Some of these results are doubtful; see the notes after them."], "notes_on_the_results": {"doubts": ["With 3, 11, 14, 16, 17, 18, 19 in the cell, atoms of the slab move by up to 1.6 Å, which the listed structures don't show. So those energies include a lifting of atoms or a rebuilding of the face, which wasn't searched for itself. They can lie several eV a cell above the lowest, so no further copy's energy is listed between such a row and the next."]}, "run_times": ["a search for a fragment's layers with the learned potential PET-MAD (88 atoms): 1,912 s on 16 vCPUs (AMD EPYC).", "anneals by molecular dynamics, and relaxations with a learned potential, and not DFT, 10 runs (65 to 83 atoms): 29 to 119 s each on one shared H100.", "relaxations with a learned potential, and not DFT, 10 runs (65 to 83 atoms): 1 to 2 s each on one shared H100.", "rev-vdW-DF2 relaxation of a slab in our DFT code, 40 runs (64 to 83 atoms): 41 to 420 s each on 16 vCPUs (AMD EPYC, Intel Xeon).", "rev-vdW-DF2 single point on a slab in our DFT code, with a search for lower electronic states, 12 runs (64 to 83 atoms): 38 to 600 s each on 16 vCPUs (AMD EPYC, Intel Xeon).", "r²SCAN+rVV10 single point on a slab in our DFT code, with a search for lower electronic states, 11 runs (64 to 83 atoms): 98 to 426 s each on 16 vCPUs (AMD EPYC, Intel Xeon).", "optB88-vdW single point on a slab in our DFT code, with a search for lower electronic states, 11 runs (64 to 83 atoms): 32 to 88 s each on 16 vCPUs (AMD EPYC, Intel Xeon).", "RPBE single point on a slab in our DFT code, with a search for lower electronic states, 11 runs (64 to 83 atoms): 29 to 96 s each on 16 vCPUs (AMD EPYC, Intel Xeon).", "rev-vdW-DF2 force constants of an adsorbate by finite differences in our DFT code, 10 runs (65 to 83 atoms): 71 to 229 s each on 16 vCPUs (AMD EPYC, Intel Xeon)."]}